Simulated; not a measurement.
{"formula": "C8H12N2O6", "space_group": "P2_1", "property": "effective masses", "method": {"name": "r²SCAN+rVV10 without spin–orbit coupling or phonons, as the bare bands' conductivity masses, averaged over each edge's carriers at 300 K", "program": "The DFT code and BoltzTraP2 26.3.1"}, "notes": ["A carrier's mass is the harmonic mean over directions.", "The distance to the next band is the least at one k-point, among the states within 0.1 eV of the edge.", "A density-of-states mass gives the effective density of states at 300 K, and can lie under the conductivity mass where a band isn't parabolic.", "Values are capped at 50 mₑ. A heavier mass is only rough, and the interpolation's noise can make it far too light.", "Coordinates of k are in the reciprocal axes of the conventional cell.", "The remaining notes are on the crystal's structure and ground state.", "The gap in r²SCAN+rVV10 is typically 20 to 30% too narrow, by our tests."], "caution": "Some of these results are doubtful; see the notes after them.", "values": {"electron_mass_mₑ": 3.4, "electron_masses_by_direction_mₑ": {"at 6° from c": 1.9, "along b": 3.4, "at 6° from the normal to the bc plane": 22}, "electron_density_of_states_mass_mₑ": 4.2, "effective_density_of_conduction_states_at_300_K_per_cm3": 2.1e+20, "conduction_bottom_at": "Γ", "distance_to_the_next_conduction_band_eV": 0.23, "hole_mass_mₑ": 25, "hole_masses_by_direction_mₑ": {"at 16° from a": 13, "at 16° from the normal to the ab plane": 32, "along b": "over 50"}, "hole_density_of_states_mass_mₑ": 14, "effective_density_of_valence_states_at_300_K_per_cm3": 1.3e+21, "valence_top_at": "zone-boundary point k = (0.5, 0, 0)", "distance_to_the_next_valence_band_eV": 0.0}, "structure": {"cell": {"a": 7.595, "b": 7.097, "c": 9.305, "beta": 105.01}, "sites": [["C", "2a", -0.0003, 0, 0.2736], ["C", "2a", 0.0923, 0.1837, 0.2471], ["C", "2a", 0.1724, 0.5441, 0.6744], ["C", "2a", 0.2523, 0.0464, 0.6868], ["C", "2a", 0.2636, 0.6139, 0.2525], ["C", "2a", 0.2704, 0.1469, 0.2053], ["C", "2a", 0.429, 0.5689, 0.3435], ["C", "2a", 0.4655, 0.6239, 0.1196], ["H", "2a", 0.0418, 0.3273, 0.0623], ["H", "2a", 0.1762, 0.3788, 0.8851], ["H", "2a", 0.0943, 0.9227, 0.3632], ["H", "2a", 0.1243, 0.264, 0.3517], ["H", "2a", 0.1324, 0.6257, 0.2748], ["H", "2a", 0.1912, 0.1619, 0.6137], ["H", "2a", 0.1919, 0.6836, 0.0196], ["H", "2a", 0.1928, 0.039, 0.781], ["H", "2a", 0.228, 0.914, 0.6255], ["H", "2a", 0.483, 0.536, 0.7283], ["H", "2a", 0.4704, 0.5366, 0.4604], ["H", "2a", 0.4726, 0.1412, 0.9719], ["O", "2a", 0.0268, 0.7882, 0.8672], ["O", "2a", 0.0438, 0.3903, 0.8577], ["O", "2a", 0.1549, 0.6146, 0.5502], ["O", "2a", 0.2908, 0.2054, 0.0867], ["O", "2a", 0.3217, 0.5012, 0.7696], ["O", "2a", 0.3913, 0.054, 0.304], ["N", "2a", 0.2902, 0.6476, 0.1145], ["N", "2a", 0.4477, 0.0763, 0.7418]], "relaxed_in": "r²SCAN+rVV10", "starting_structure": "a measured one from the Crystallography Open Database"}, "ground_state": {"method": "r²SCAN+rVV10", "program": "dft", "energy_above_hull_meV_per_atom": 194, "magnetic_order": "none"}, "notes_on_the_results": {"notes": ["Holes, whose edge lies at the zone-boundary point k = (0.5, 0, 0): 13.4 mₑ at 16° from a, 32.1 at 16° from the normal to the ab plane and 78 along b, with a harmonic mean of 25.3. Their density-of-states mass, with all bands and valleys, is 13.8 mₑ. At the edge's own wavevector, the next band lies 0.05 eV lower. Among the states within 0.1 eV of the edge, that vertical distance falls to zero.", "The remaining notes are on the crystal's structure and ground state.", "Its volume ends 8% smaller and its cell's b ends 6% shorter than in the measured structure from which it began. The calculation leaves out thermal and zero-point expansion."], "on_the_method": {"known_error": "We have no test on bands as narrow as its electrons' and holes', whose masses depend strongly on the functional, and whose real carriers often hop as small polarons."}}, "run_times": {"this_property": ["r²SCAN+rVV10 single point with band energies, 5 runs (56 atoms, 24 k-points): from 19 s (bands at 39 k-points) to 1.7 min (bands at 320 k-points) on 16 vCPUs (AMD EPYC), summing to 4.9 min.", "BoltzTraP2, band interpolation and Boltzmann transport (56 atoms, 8 bands, 415 irreducible k-points): 4 s on 4 vCPUs (AMD EPYC).", "Together these used 79 vCPU-minutes."]}}